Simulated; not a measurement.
{"formula": "C22H20N2O18U2", "space_group": "P-1", "property": "orbital make-up of the electronic states", "method": {"name": "r²SCAN+rVV10, with Löwdin's projections of the states", "program": "our DFT code", "known_error": "In our tests on 61 crystals, our DFT code and VASP agreed within 0.05 eV on a centre and 1 point on a share nine times in ten, but another choice of orbitals often changes a share by 10 to 60% of itself, and typically moves a centre by 0.1 eV, or by 0.3 for an early metal's d and 0.7 for a metal's p."}, "notes": ["Our DFT code projects the states on free atoms' orbitals, made orthogonal by Löwdin's method, and our own script averages over energy, so counts and shares are approximate.", "A shell's centre is the mean energy of the middle 80% of its filled states, over all its element's atoms, and its marks are the means around their 10% and 90% points. Its count includes its share of the bonds, so a formally empty shell has one too.", "Energies are from the valence-band top, and states are counted down to −12 eV. A shell may have gaps between its marks, so its centre is a mean and needn't be a level. Weight in a distant band can pull a mark far out, and the centre too.", "In reality the 5f states of U are much changed by spin–orbit coupling and by correlation, which are left out, so their figures are only a rough guide.", "The shares of the highest filled and the lowest empty state are means over any states that are degenerate with them. Those within 0.3 eV can differ, since a flatter band nearby can outweigh that state.", "The rest of the states lies in shells that aren't named, such as most elements' outer s, or in no orbital, as between the atoms. Most metals' empty p shells aren't projected on, so their neighbours' counts and shares take in part of that weight.", "The d shell of U is wide enough to take in part of the neighbours' states, so its weight in the filled states can be too high.", "The remaining notes are on the crystal's structure and ground state.", "The gap in r²SCAN+rVV10 is typically 20 to 30% too narrow, by our tests.", "With spin–orbit coupling a gap in r²SCAN+rVV10 is usually too narrow, so it needn't be nearer the real one than the gap without."], "caution": "Some of these results are doubtful; see the notes after them.", "structure": {"cell": {"a": 7.123, "b": 8.565, "c": 11.182, "alpha": 97.7, "beta": 98.05, "gamma": 107.88}, "sites": [["N", "2i", 0.1176, 0.128, 0.3622], ["H", "2i", -0.0031, 0.1567, 0.3229], ["H", "2i", 0.0031, 0.6425, 0.7807], ["H", "2i", 0.0745, 0.2143, 0.5333], ["H", "2i", 0.0878, 0.6317, 0.9324], ["H", "2i", 0.1649, 0.0405, 0.1922], ["H", "2i", 0.1715, 0.5737, 0.4244], ["H", "2i", 0.351, 0.1327, 0.6415], ["H", "2i", 0.4137, 0.4692, 0.6739], ["H", "2i", 0.4397, 0.9459, 0.2814], ["H", "2i", 0.5001, 0.6811, 0.7466], ["U", "2i", 0.3754, 0.2535, 0.9525], ["C", "2i", 0.0839, 0.3612, 0.7519], ["C", "2i", 0.1381, 0.6588, 0.8468], ["C", "2i", 0.1651, 0.1564, 0.4854], ["C", "2i", 0.2147, 0.056, 0.2901], ["C", "2i", 0.2425, 0.5333, 0.8077], ["C", "2i", 0.2585, 0.6237, 0.5983], ["C", "2i", 0.2749, 0.838, 0.874], ["C", "2i", 0.3174, 0.1089, 0.5421], ["C", "2i", 0.3657, 0.5747, 0.7046], ["C", "2i", 0.3682, 0.0064, 0.3429], ["C", "2i", 0.4207, 0.0294, 0.4709], ["O", "2i", 0.0621, 0.6529, 0.3284], ["O", "2i", 0.1243, 0.2376, 0.7867], ["O", "2i", 0.1928, 0.74, 0.6106], ["O", "2i", 0.2025, 0.9535, 0.8649], ["O", "2i", 0.2019, 0.2465, 0.0541], ["O", "2i", 0.2459, 0.5335, 0.49], ["O", "2i", 0.3701, 0.5176, 0.9093], ["O", "2i", 0.4508, 0.7485, 0.1484], ["O", "2i", 0.4617, 0.8647, 0.9072]], "relaxed_in": "r²SCAN+rVV10", "starting_structure": "a measured one from the Crystallography Open Database"}, "values": {"filled_shells": {"N 2p": {"electrons_per_atom": 3.4, "centre_eV": -6.96, "lower_mark_eV": -11.1, "upper_mark_eV": -2.8}, "H 1s": {"electrons_per_atom": 0.6, "centre_eV": -5.86, "lower_mark_eV": -9.9, "upper_mark_eV": -3.1}, "U 6d": {"electrons_per_atom": 1.7, "centre_eV": -3.65, "lower_mark_eV": -7.1, "upper_mark_eV": -2.0}, "U 5f": {"electrons_per_atom": 2.6, "centre_eV": -1.82, "lower_mark_eV": -4.1, "upper_mark_eV": -0.5}, "C 2p": {"electrons_per_atom": 2.5, "centre_eV": -5.24, "lower_mark_eV": -9.3, "upper_mark_eV": -1.7}, "O 2p": {"electrons_per_atom": 4.6, "centre_eV": -3.11, "lower_mark_eV": -7.2, "upper_mark_eV": -0.7}}, "shares_within_0.3_eV_of_the_valence_band_top_percent": {"O 2p": 68, "C 2p": 17, "U 5f": 7, "H 1s": 1, "U 6d": 1, "the rest": 6}, "shares_within_0.3_eV_of_the_conduction_band_bottom_percent": {"U 5f": 77, "C 2p": 15, "N 2p": 5, "O 2p": 2, "the rest": 1}, "shares_of_the_highest_filled_state_percent": {"O 2p": 70, "C 2p": 16, "U 5f": 6, "H 1s": 1, "the rest": 7}, "shares_of_the_lowest_empty_state_percent": {"C 2p": 71, "N 2p": 19, "U 5f": 5, "O 2p": 1, "the rest": 3}}, "ground_state": {"method": "r²SCAN+rVV10", "program": "our DFT code", "energy_above_hull_meV_per_atom": 169, "magnetic_order": "none"}, "notes_on_the_results": {"notes": ["What a shell has below the lowest energy that is counted, as in the 2s bands of N, O and F, is left out, so its count can be short. That limit may run through a band here, so the marks and centres of N 2p may depend on it."]}, "run_times": {"this_property": ["Our DFT code, r²SCAN+rVV10 single point with density of states (64 atoms, 36 k-points, 315-point k-mesh for the density of states): 3.8 min on 16 vCPUs (AMD EPYC)."]}}